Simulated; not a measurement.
{"material": "amorphous SiO₂/largely crystalline HfO₂ with an oxide layer of 75% Y and 25% La", "family": "dipole layers between amorphous silica and largely crystalline hafnia", "design": {"dopant": "Y", "codopant": "La", "share": 25}, "added_cations_1e14_per_cm2": {"La": 1.81, "Y": 5.44}, "method": "Learned potentials made this structure. NEP89 quenched the two films, and PET-MAD relaxed them, and then, with every mass set to 25 u, melted the middle of the stack at 5000 K, held it at 3200 K for 4.5 ps, cooled it to 1400 K in 9 ps and then to 100 K, and relaxed it. r²SCAN at 500 eV (PAW, Γ point, dipole correction) then relaxed it for up to 12 steps, towards 0.12 eV/Å. Atoms tagged 0 stayed where the potentials put them, and those tagged 2 moved as one body. The undoped stacks' and crystalline oxides' values were calculated beforehand in the DFT code, with the same PAW files. A threshold shift is the vacuum step of a blank, which is the same stack with a layer of HfO₂, less this stack's.", "check_against_measurements": "This method missed its check: for six elements, differences between mean shifts were 0.32 V off, where 0.25 was allowed and predicting no change gives 0.44. That supports a large change's direction, and not its size. The other quantities are unchecked. Measured with Y alone, in other stacks: −0.14 V for 0.1 nm of its oxide, and −0.22 V for 0.7 nm (Zheng et al., IEEE Transactions on Electron Devices, 2022).", "limits": "There is no silicon channel, gate metal or fixed charge, and the layer was put at the interface by hand. The potentials have no explicit long-range electrostatics. PET-MAD's energies favour large dipoles more than r²SCAN's do, so it probably exaggerates differences between layers. The slab's free faces can set its gap. The melt's height is fixed by an assumed volume for each oxide, which the added thickness mostly repeats.", "note": "This is one small glass. Its step scatters from glass to glass by 0.6 to 1.2 V, depending on the layer, so only the mean of many is a prediction. A state's shares are as the DFT code divides it among the atoms, and another division would give other shares.", "zero_of_the_shifts": "The blank only adds HfO₂ to HfO₂, which should shift nothing, yet its vacuum step lies 0.26 ± 0.05 V from that of the stack with no layer, for an unknown cause. So the zero of these shifts is unsure by about that much, and those from the blank were mostly more negative than the measured ones.", "threshold_shift_of_all_cells_V": {"mean": -0.357, "standard_error": 0.072, "cells": 128, "mean_from_the_stack_with_no_layer": -0.092}, "r2SCAN": {"vacuum_step_hafnia_less_silica_eV": -2.787, "slab_gap_eV": 2.424, "highest_filled_state_shares": {"Si": 0.02, "O": 0.94, "Hf": 0.0, "Y": 0.0, "La": 0.04}, "lowest_empty_state_shares": {"Si": 0.0, "O": 0.39, "Hf": 0.61, "Y": 0.0, "La": 0.0}, "threshold_shift_V": 0.874, "largest_force_left_eV_per_angstrom": 0.156, "dopants": {"La": {"effective_coordination_number": 5.53, "oxygen_bond_angstrom": 2.466, "share_of_its_oxygens_on_Si": 1.0, "share_of_its_oxygens_on_Hf": 0.13}, "Y": {"effective_coordination_number": 5.56, "oxygen_bond_angstrom": 2.283, "share_of_its_oxygens_on_Si": 0.69, "share_of_its_oxygens_on_Hf": 0.42}}, "Si_O_Si_bridges": 38, "oxygens_on_one_Si": 21, "O_O_bonds": 0}, "structure_from_the_learned_potentials": {"cell_angstrom": [10.5, 10.5, 29.0], "elements": "Si Si O O O O Si Si O Si Si Si O O Si O O O O O Si Si Si O Si Si O O Si Si O Si O O O O O Si Si O O O O O O O O O O O Si O Si O O O Si O O O Si O O O O O O O O Si Si O O O O O O O O Hf Hf O Hf Hf O O Hf O O Hf Hf O O O Hf O O O O O O O Hf O O Hf Hf Hf Hf O O Hf Hf O O O Hf Hf O O O O O O Hf O O Hf Hf O O O O Hf O O Hf O O O Hf O Hf O O O Y Y O Y La O O La O Y O Y O O O O O Y", "tags": "01010001011101111101010101100000111011110001101110110101101000011001101012222211222222211221121212121111111222211221222111212212121221111122111111111111111111111111", "positions_angstrom": [[0.085, 1.847, 6.118], [0.955, 8.025, 9.068], [5.733, 1.923, 8.781], [0.371, 4.277, 14.596], [9.48, 2.924, 5.487], [9.494, 8.159, 6.058], [8.336, 3.964, 6.114], [0.562, 8.606, 16.329], [6.788, 7.422, 5.828], [3.441, 2.629, 11.154], [6.965, 1.808, 9.857], [2.552, 10.495, 11.968], [6.843, 3.628, 5.539], [3.009, 7.055, 11.647], [4.27, 7.998, 11.134], [1.009, 0.548, 12.028], [5.579, 7.594, 12.067], [6.805, 0.614, 10.894], [8.656, 5.58, 6.009], [7.328, 6.793, 13.928], [0.212, 9.227, 6.409], [1.289, 4.241, 15.921], [4.4, 2.756, 8.386], [8.974, 1.772, 16.084], [8.275, 7.118, 6.49], [8.688, 7.151, 9.638], [2.048, 9.286, 16.331], [4.267, 8.167, 5.047], [3.259, 9.254, 5.797], [3.869, 7.798, 8.165], [1.657, 8.867, 5.686], [5.261, 3.991, 5.8], [3.006, 1.126, 10.782], [8.165, 5.72, 10.228], [9.907, 9.772, 16.097], [4.216, 2.88, 5.175], [3.838, 9.503, 11.426], [4.854, 1.39, 13.304], [5.744, 6.905, 13.563], [3.751, 3.369, 9.728], [1.594, 2.156, 5.569], [10.28, 0.24, 5.922], [2.362, 7.375, 8.593], [4.687, 7.835, 9.573], [0.006, 8.066, 17.809], [8.092, 7.309, 8.11], [8.366, 1.508, 9.054], [8.796, 0.258, 13.836], [7.242, 3.261, 10.605], [3.715, 9.208, 7.367], [8.502, 4.27, 10.831], [8.356, 8.313, 10.687], [5.203, 6.975, 5.726], [4.786, 5.634, 13.901], [8.313, 3.641, 7.694], [6.066, 0.38, 13.633], [9.691, 0.638, 15.098], [0.012, 2.103, 7.72], [10.296, 6.93, 9.283], [4.516, 6.73, 7.166], [3.172, 1.799, 5.846], [5.078, 5.465, 5.1], [3.427, 1.845, 7.457], [4.827, 2.425, 12.066], [9.75, 3.546, 9.951], [3.462, 0.288, 5.29], [4.916, 3.97, 7.412], [3.36, 0.63, 13.365], [0.525, 6.808, 12.568], [9.313, 2.744, 8.588], [1.532, 7.826, 11.898], [0.502, 9.185, 8.028], [4.751, 2.194, 14.727], [4.265, 4.278, 22.14], [1.788, 2.523, 23.898], [4.597, 6.028, 23.952], [9.847, 2.521, 23.953], [1.788, 6.026, 23.899], [5.003, 0.435, 19.122], [9.444, 5.93, 17.919], [3.154, 9.525, 22.425], [7.037, 9.527, 23.897], [5.742, 7.774, 23.527], [0.491, 4.27, 23.528], [4.265, 0.776, 22.141], [1.737, 7.776, 21.94], [0.49, 7.772, 23.527], [2.735, 7.68, 18.255], [0.233, 9.412, 20.106], [0.493, 0.771, 23.528], [8.405, 9.524, 22.425], [2.356, 2.997, 16.037], [5.678, 5.802, 19.773], [9.517, 0.773, 22.14], [4.087, 2.318, 18.641], [6.987, 7.772, 21.94], [0.519, 7.461, 15.234], [1.788, 9.523, 23.898], [8.191, 2.521, 20.295], [7.039, 6.027, 23.9], [8.291, 4.25, 18.266], [2.781, 9.538, 20.149], [7.053, 4.268, 19.885], [8.038, 7.519, 18.273], [5.634, 2.796, 19.902], [1.383, 7.816, 19.812], [1.673, 4.286, 19.818], [3.154, 6.028, 22.426], [5.74, 0.774, 23.528], [4.596, 9.524, 23.952], [7.035, 2.523, 23.897], [3.751, 9.548, 18.17], [8.795, 9.604, 18.068], [9.848, 6.022, 23.95], [1.737, 4.275, 21.942], [0.662, 1.178, 14.77], [8.404, 2.521, 22.426], [8.405, 6.022, 22.425], [4.594, 2.528, 23.953], [2.805, 2.49, 20.336], [4.493, 10.342, 16.5], [5.21, 7.996, 14.69], [9.515, 4.27, 22.141], [0.392, 2.725, 19.482], [3.154, 2.527, 22.425], [6.987, 0.774, 21.941], [8.76, 6.179, 16.123], [5.74, 4.276, 23.529], [9.394, 2.44, 18.02], [6.985, 4.276, 21.942], [8.17, 6.006, 20.33], [1.737, 0.777, 21.94], [9.516, 7.773, 22.138], [6.821, 7.576, 19.86], [2.573, 0.87, 18.191], [7.37, 9.487, 16.68], [6.74, 0.997, 19.892], [5.241, 8.128, 18.702], [4.266, 7.776, 22.139], [9.847, 9.522, 23.952], [1.256, 0.69, 19.796], [2.866, 6.075, 20.333], [4.118, 6.202, 18.537], [7.71, 9.548, 19.992], [2.411, 5.454, 15.89], [0.246, 4.259, 17.244], [6.824, 7.396, 16.181], [9.556, 5.965, 13.925], [5.28, 2.706, 17.132], [7.555, 9.74, 12.196], [0.374, 2.569, 12.613], [9.04, 4.353, 12.353], [2.344, 3.4, 12.032], [2.855, 7.376, 14.589], [10.225, 0.61, 18.365], [4.352, 4.201, 15.628], [7.732, 1.08, 18.172], [6.333, 0.888, 15.964], [1.179, 8.648, 10.549], [5.206, 5.909, 16.891], [3.231, 4.285, 18.462], [0.439, 5.95, 19.44], [1.986, 8.982, 12.979], [2.678, 0.892, 15.528]]}, "structure_after_r2SCAN": {"cell_angstrom": [10.5, 10.5, 29.0], "elements": "Si Si O O O O Si Si O Si Si Si O O Si O O O O O Si Si Si O Si Si O O Si Si O Si O O O O O Si Si O O O O O O O O O O O Si O Si O O O Si O O O Si O O O O O O O O Si Si O O O O O O O O Hf Hf O Hf Hf O O Hf O O Hf Hf O O O Hf O O O O O O O Hf O O Hf Hf Hf Hf O O Hf Hf O O O Hf Hf O O O O O O Hf O O Hf Hf O O O O Hf O O Hf O O O Hf O Hf O O O Y Y O Y La O O La O Y O Y O O O O O Y", "tags": "01010001011101111101010101100000111011110001101110110101101000011001101012222211222222211221121212121111111222211221222111212212121221111122111111111111111111111111", "positions_angstrom": [[0.085, 1.847, 6.118], [0.928, 7.986, 9.01], [5.733, 1.923, 8.781], [0.591, 4.449, 14.563], [9.48, 2.924, 5.487], [9.494, 8.159, 6.058], [8.336, 3.964, 6.114], [0.472, 8.512, 16.114], [6.788, 7.422, 5.828], [3.42, 2.698, 11.146], [6.966, 1.754, 9.842], [2.276, 10.509, 11.914], [6.843, 3.628, 5.539], [2.995, 7.151, 11.564], [4.187, 8.178, 11.051], [0.7, 0.436, 12.066], [5.488, 7.809, 12.005], [6.827, 0.511, 10.822], [8.656, 5.58, 6.009], [7.291, 6.952, 13.729], [0.212, 9.227, 6.409], [1.458, 4.269, 15.904], [4.4, 2.756, 8.386], [8.773, 1.69, 15.997], [8.275, 7.118, 6.49], [8.714, 7.067, 9.601], [1.963, 9.17, 16.123], [4.267, 8.167, 5.047], [3.259, 9.254, 5.797], [3.869, 7.798, 8.165], [1.657, 8.867, 5.686], [5.261, 3.991, 5.8], [2.511, 1.377, 10.883], [8.168, 5.648, 10.206], [9.861, 9.708, 15.902], [4.216, 2.88, 5.175], [3.603, 9.666, 11.208], [4.781, 1.175, 13.096], [5.692, 6.936, 13.396], [3.713, 3.377, 9.703], [1.594, 2.156, 5.569], [10.28, 0.24, 5.922], [2.362, 7.375, 8.593], [4.702, 7.926, 9.546], [-0.123, 7.915, 17.554], [8.092, 7.309, 8.11], [8.371, 1.504, 9.039], [8.508, 0.19, 13.862], [7.243, 3.193, 10.636], [3.715, 9.208, 7.367], [8.492, 4.209, 10.831], [8.433, 8.2, 10.689], [5.203, 6.975, 5.726], [4.89, 5.541, 13.612], [8.313, 3.641, 7.694], [5.839, 0.018, 13.422], [9.548, 0.617, 14.991], [0.012, 2.103, 7.72], [10.314, 6.842, 9.212], [4.516, 6.73, 7.166], [3.172, 1.799, 5.846], [5.078, 5.465, 5.1], [3.427, 1.845, 7.457], [4.824, 2.137, 11.804], [9.766, 3.518, 9.965], [3.462, 0.288, 5.29], [4.916, 3.97, 7.412], [3.189, 0.647, 13.252], [0.587, 6.712, 12.46], [9.313, 2.744, 8.588], [1.469, 7.836, 11.792], [0.502, 9.185, 8.028], [4.906, 2.082, 14.444], [3.952, 4.102, 21.832], [1.475, 2.347, 23.59], [4.284, 5.852, 23.644], [9.534, 2.345, 23.644], [1.475, 5.849, 23.591], [4.708, 0.233, 18.913], [9.296, 5.76, 17.736], [2.841, 9.349, 22.117], [6.724, 9.35, 23.588], [5.429, 7.598, 23.218], [0.178, 4.094, 23.22], [3.952, 0.6, 21.833], [1.424, 7.6, 21.631], [0.177, 7.596, 23.218], [2.532, 7.52, 17.965], [-0.023, 9.247, 19.809], [0.18, 0.595, 23.22], [8.092, 9.348, 22.117], [2.452, 2.952, 15.882], [5.383, 5.641, 19.454], [9.204, 0.596, 21.832], [3.882, 2.157, 18.308], [6.674, 7.595, 21.631], [0.454, 7.345, 15.043], [1.475, 9.347, 23.59], [7.909, 2.338, 19.962], [6.726, 5.851, 23.591], [8.128, 4.105, 18.017], [2.537, 9.38, 19.853], [6.724, 4.118, 19.547], [7.912, 7.335, 18.083], [5.364, 2.593, 19.666], [1.162, 7.656, 19.511], [1.413, 4.152, 19.459], [2.841, 5.851, 22.117], [5.427, 0.598, 23.219], [4.283, 9.348, 23.644], [6.722, 2.347, 23.589], [3.551, 9.376, 17.843], [8.674, 9.394, 17.911], [9.535, 5.846, 23.642], [1.424, 4.098, 21.634], [0.48, 1.249, 14.651], [8.091, 2.345, 22.118], [8.092, 5.846, 22.117], [4.281, 2.352, 23.645], [2.526, 2.286, 20.025], [4.368, 10.298, 16.282], [5.015, 7.825, 14.62], [9.202, 4.094, 21.833], [0.111, 2.568, 19.273], [2.841, 2.35, 22.117], [6.674, 0.598, 21.633], [8.661, 5.992, 15.916], [5.426, 4.1, 23.22], [9.015, 2.19, 17.991], [6.672, 4.1, 21.634], [7.849, 5.804, 20.055], [1.424, 0.6, 21.632], [9.202, 7.597, 21.83], [6.546, 7.388, 19.551], [2.345, 0.729, 17.868], [7.327, 9.272, 16.45], [6.428, 0.783, 19.62], [5.067, 7.947, 18.271], [3.953, 7.6, 21.83], [9.534, 9.346, 23.644], [1.064, 0.556, 19.502], [2.614, 5.92, 20.002], [3.866, 5.992, 18.083], [7.463, 9.347, 19.785], [2.671, 5.428, 16.008], [0.482, 4.394, 17.254], [6.724, 7.225, 16.008], [9.536, 5.925, 13.814], [5.234, 2.557, 16.938], [7.525, 9.588, 12.112], [0.554, 2.628, 12.379], [9.057, 4.275, 12.349], [2.599, 3.614, 12.181], [2.726, 7.1, 14.289], [10.025, 0.453, 18.14], [4.509, 4.036, 15.319], [7.492, 0.782, 17.963], [6.316, 0.661, 15.65], [1.07, 8.658, 10.481], [5.292, 5.62, 16.711], [3.1, 4.083, 18.293], [0.126, 5.852, 19.372], [1.892, 8.978, 12.898], [2.497, 0.794, 15.37]]}, "run_times": ["melt and quench of 2 cells with the learned potential PET-MAD, 64 runs (164 atoms): 2,254 to 5,238 s each on 4 vCPUs (AMD EPYC, Intel Xeon).", "r²SCAN relaxation, 128 runs (164 atoms): 128 to 759 s each on 16 vCPUs (AMD EPYC, Intel Xeon).", "HSE06 single point, 4 runs (164 atoms): 476 to 512 s each on 16 vCPUs (AMD EPYC)."]}